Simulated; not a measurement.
{"formula": "Sr2Ni17", "space_group": "R-3m", "property": "magnetic ground state among collinear orders", "method": {"name": "r²SCAN", "program": "dft", "known_error": "On metals of V to Ni other than oxides and halides in our tests, it told rightly whether a magnet has a net moment or is an antiferromagnet in 82 of 96, made strong magnets' net moments 14% too large on average, and gave moments to 13 of 22 that have no magnetic order. Its competing phases and elements may have used any of our builds. Put on one zero, their energies agreed within 0.13 meV per atom in nine of ten, but about one magnetic run in fifty ended in another state."}, "notes": ["The moments are spins alone, and a site's is that within a sphere whose radius is about 0.4 of its atom's shortest bond.", "A label such as Ni1 counts that element's sites, in the structure's order.", "Moments that are too large can reverse the polarisation's sign, as they do in iron.", "In our tests r²SCAN made most magnetic metals' net moments too large, a few by over half. A weak moment can be several times too large, and even a large one may not be real."], "caution": "Some of these results are doubtful; see the notes after them.", "values": {"magnetic_order": "ferromagnetic", "kind_of_order_is_decided_in_this_method": true, "net_moment_μB_per_formula_unit": 10.28, "magnetisation_T": 0.49, "site_moments_μB": {"Sr": -0.06, "Ni1": 0.76, "Ni2": 0.67, "Ni3": 0.74, "Ni4": 0.66}, "spin_polarisation_at_fermi_level_percent": -69, "list_of_orders": [{"order": "parallel spins", "energy_meV_per_magnetic_atom": 0}, {"order": "spins opposed in all of the Ni1–Ni1 pairs at 2.33 Å and all of the Ni3–Ni3 pairs at 2.38 Å (0.3 to 0.7 μB on Ni)", "energy_meV_per_magnetic_atom": 51}, {"order": "spins opposed in all of the Ni1–Ni1 pairs at 2.33 Å and 1/3 of the Ni3–Ni3 pairs at 2.38 Å (0.3 to 0.7 μB on Ni)", "energy_meV_per_magnetic_atom": 53}]}, "structure": {"cell": {"a": 8.374, "c": 12.057}, "sites": [["Sr", "6c", 0, 0, 0.3443], ["Ni", "6c", 0, 0, 0.0965], ["Ni", "9d", 0.5, 0, 0.5], ["Ni", "18f", 0.2838, 0, 0], ["Ni", "18h", 0.1626, 0.8374, 0.1769]], "relaxed_in": "r²SCAN", "starting_structure": "a calculated one from the Alexandria database"}, "ground_state": {"method": "r²SCAN", "program": "dft", "energy_above_hull_meV_per_atom": 42}, "notes_on_the_results": {"notes": ["By their coarse meshes of k-points, the list's energies can be several meV off.", "The polarisation is averaged over about 0.1 eV, and is negative since it favours the minority spin.", "This is the lowest state found from 12 collinear starts. The list's distances and energies, per Ni, are from rougher runs with fewer k-points, on the structure relaxed from parallel spins. With the two compared states relaxed and with the full k-points, the best other state lies 48 meV per Ni higher. The list leaves out the state without moments, which lies at +78."]}}